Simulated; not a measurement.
{"formula": "CuInZrSe3", "space_group": "Cmcm", "property": "band gap", "method": {"name": "HSE06, without phonons or spin–orbit coupling, but for the values that name the coupling", "program": "dft", "known_error": "In our tests on nine compounds of Cu with an early transition metal, HSE06 was usually too wide, by 0.3 eV on average, and in two such oxides of Ag it was within 0.25."}, "values": {"band_gap_eV": 0.79, "gap_type": "direct", "valence_top_at": "Γ", "conduction_bottom_at": "Γ", "least_direct_gap_eV": 0.79, "band_gap_with_spin_orbit_eV": 0.78}, "structure": {"cell": {"a": 3.845, "b": 14.425, "c": 10.137}, "sites": [["Cu", "4c", 0, 0.4647, 0.25], ["In", "4c", 0, 0.749, 0.25], ["Zr", "4a", 0, 0, 0], ["Se", "4c", 0, 0.0691, 0.25], ["Se", "8f", 0, 0.3716, 0.0532]], "relaxed_in": "r²SCAN", "starting_structure": "a calculated one from the Alexandria database"}, "ground_state": {"method": "r²SCAN", "program": "dft", "energy_above_hull_meV_per_atom": 51, "band_gap_eV": 0.44, "magnetic_order": "none"}, "notes_on_the_results": {"notes": ["The gap with spin–orbit coupling is HSE06's, less the 0.01 eV that the coupling takes from the gap in r²SCAN on this structure."]}, "run_times": {"this_property": ["HSE06 single point with band energies (12 atoms, 81 k-points, bands at 6 k-points): 56 s on 16 vCPUs (AMD EPYC).", "HSE06 single point (12 atoms, 81 k-points): 2.1 min on 16 vCPUs (AMD EPYC).", "r²SCAN+SOC single point with band energies (12 atoms, 81 k-points, with a search for the band edges over many further k-points): 22 s on 16 vCPUs (AMD EPYC).", "Together these used 54 vCPU-minutes.", "Of these, the runs added for a study of the band edges with spin–orbit coupling (methods run: r²SCAN+SOC) used 5.9 vCPU-minutes.", "A calculation may also rest on runs that weren't added for it."]}}